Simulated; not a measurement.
{"formula": "ZrCrRuAl", "space_group": "F-43m", "property": "Bader charges", "method": {"name": "r²SCAN, with Bader's analysis of the density", "program": "our DFT code", "known_error": "In our tests on over 100 crystals, our DFT code's and VASP's mean charges of an element differed by 0.01 e in the median, and by about 0.3 e at most, in perchlorates, where our DFT code's match a calculation with all the electrons."}, "notes": ["A Bader charge is not an oxidation state: in a salt it's usually smaller, and in an alloy it also counts how the atoms share the space.", "Our own script averages the atoms' charges, and gives any maximum of the density on a bond between two like atoms of a non-metal or metalloid to those atoms.", "The remaining notes are on the crystal's structure and ground state.", "r²SCAN puts the magnetic metals Cr, Fe and Co too low in energy beside many of their compounds, so one that has been made can seem unstable, most of all where that element is among its competing phases.", "In an intermetallic compound, boride, carbide or silicide of a transition metal, the gap in r²SCAN can be too wide as well as too narrow.", "r²SCAN can choose the wrong magnetic order, or give one to a crystal that really has none."], "values": {"mean_charges_e": {"Zr": 1.34, "Cr": -0.01, "Ru": -2.3, "Al": 0.97}, "mean_basin_volumes_Å3": {"Zr": 13.3, "Cr": 14.6, "Ru": 24.6, "Al": 10.4}}, "structure": {"cell": {"a": 6.313}, "sites": [["Zr", "4a", 0, 0, 0], ["Cr", "4c", 0.25, 0.25, 0.25], ["Ru", "4d", 0.75, 0.75, 0.75], ["Al", "4b", 0.5, 0.5, 0.5]], "relaxed_in": "r²SCAN", "starting_structure": "a calculated one from the Open Quantum Materials Database"}, "ground_state": {"method": "r²SCAN", "program": "our DFT code", "energy_above_hull_meV_per_atom": 13, "magnetic_order": "ferromagnetic"}, "run_times": {"this_property": ["Our DFT code, r²SCAN single point with Bader charges (4 atoms, 9×9×9 k-mesh, spin-polarised): 24 s on 4 vCPUs (Intel Xeon)."]}}